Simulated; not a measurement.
{"formula": "C10H18O6Zn", "space_group": "P2_1/c", "property": "refractive index and optical absorption", "method": {"name": "r²SCAN+rVV10 by independent particles, moved to HSE06's gap, without excitons, local fields, phonons or spin–orbit coupling", "program": "dft", "known_error": "In our tests on three crystals of molecules or rare-gas atoms the refractive index was 6 to 9% too high, partly because their relaxed cells are denser than the measured ones."}, "notes": ["The onsets rest on HSE06's gap, which is too narrow in such crystals, and leave out excitons, which lower a real edge and so take back much of that error, or reverse it. In our two tests, that gap lay 0.3 and 0.4 eV above the measured edge of absorption.", "The remaining notes are on the crystal's structure and ground state.", "In a crystal of molecules, the gap in r²SCAN+rVV10 was typically 35 to 45% narrower than by G₀W₀ in our tests."], "values": {"refractive_index_at_long_wavelengths": 1.67, "electronic_permittivity": 2.79, "refractive_index_at_589_nm": 1.71, "refractive_index_at_589_nm_by_polarisation": {"at 24° from a": 1.67, "at 39° from c": 1.72, "along b": 1.73}, "birefringence_at_long_wavelengths": 0.044, "birefringence_at_589_nm": 0.063, "abbe_number": 24, "onset_of_direct_absorption_at_1_per_μm_eV": 4.3, "onset_above_band_gap_eV": 0.12, "onset_of_direct_absorption_at_10_per_μm_eV": 4.53, "direct_absorption_at_589_nm_per_μm": 0, "efficiency_of_an_ideal_solar_cell_0.5_μm_thick_by_direct_absorption_percent": 0.0}, "structure": {"cell": {"a": 10.657, "b": 5.273, "c": 10.959, "beta": 105.7}, "sites": [["Zn", "2a", 0, 0, 0], ["H", "4e", 0.0664, 0.2147, 0.7304], ["H", "4e", 0.0899, 0.0388, 0.6235], ["H", "4e", 0.2572, 0.555, 0.8963], ["H", "4e", 0.2904, 0.1649, 0.2896], ["H", "4e", 0.3422, 0.6472, 0.2879], ["H", "4e", 0.3577, 0.0369, 0.6593], ["H", "4e", 0.4093, 0.1105, 0.4368], ["H", "4e", 0.4196, 0.0468, 0.0689], ["H", "4e", 0.4661, 0.7215, 0.212], ["C", "4e", 0.2393, 0.1728, 0.9474], ["C", "4e", 0.2689, 0.6791, 0.6067], ["C", "4e", 0.3053, 0.1259, 0.3904], ["C", "4e", 0.3152, 0.0169, 0.0434], ["C", "4e", 0.3662, 0.6562, 0.1972], ["O", "4e", 0.0643, 0.2106, 0.6408], ["O", "4e", 0.1164, 0.1576, 0.9021], ["O", "4e", 0.1498, 0.7321, 0.5927]], "relaxed_in": "r²SCAN+rVV10", "starting_structure": "a measured one from the Crystallography Open Database"}, "ground_state": {"method": "r²SCAN+rVV10", "program": "dft", "energy_above_hull_meV_per_atom": 114, "magnetic_order": "none"}, "notes_on_the_results": {"notes": ["Every transition is moved up by 1.08 eV, which makes the least direct gap 4.28 eV, as in HSE06. The band gap in HSE06 is 4.18 eV, and without phonons nothing is absorbed between the two.", "The transition across r²SCAN+rVV10's least direct gap, at Γ, is weak: its Kane energy 2|p|²/m is 0.09 eV, as a mean over polarisations. That is summed over the 2 transitions within about 0.03 eV of the lowest. The first transition at that point whose mean Kane energy is 1 eV or more lies 0.39 eV higher.", "Some polarisation reaches 1 per μm at 4.28 eV, and at 4.41 eV all of them do, a spread of 0.13 eV. The first polarisation lies nearly perpendicular to the ab plane and the last at 10° from a, 87° apart.", "Up to 11 eV, the mean ε₂, smoothed by 0.1 eV, has peaks of 5.3 at 4.7 eV and 2.4 at 7.7 eV."]}, "run_times": {"this_property": ["HSE06 single point with band energies (70 atoms, 12 k-points, bands at 6 k-points): 36 s on 16 vCPUs (Intel Xeon).", "r²SCAN+rVV10 single point with independent-particle optics (70 atoms, 32 k-points, 16-point k-mesh for the optics, 260 bands, k·p interpolation between the k-points): 29 s on 16 vCPUs (AMD EPYC).", "r²SCAN+rVV10 single point with independent-particle optics (70 atoms, 32 k-points, 1 k-point for the optics, 94 empty bands): 40 s on 16 vCPUs (Intel Xeon).", "Together these used 28 vCPU-minutes."]}}